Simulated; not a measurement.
{"formula": "In2Se5", "space_group": "C2/c", "property": "refractive index and optical absorption", "method": {"name": "r²SCAN+rVV10 by independent particles, moved to HSE06's gap, without excitons, local fields, phonons or spin–orbit coupling", "program": "dft", "known_error": "In our tests on 54 crystals with direct gaps over 1.2 eV, it missed the refractive index measured below the gap by 3% on average, while Abbe numbers were about a quarter too high, and absorption near the edge was often only half the measured."}, "notes": ["Local fields would lower the index and the absorption most for light polarised perpendicular to its layers. In our tests on four layered semiconductors, that index less the one within the layers was 0.2 to 0.6 too high, so a large birefringence may be half the real one, and a small one many times too small or of the wrong sign.", "The onsets share the error of HSE06's gap. In our tests on 150 semiconductors to which it gave 1 to 4 eV, HSE06 missed the measured gap by 0.3 eV on average, and was up to about 1 eV too narrow in ionic ones.", "The remaining notes are on the crystal's structure and ground state.", "The gap in r²SCAN+rVV10 is typically 20 to 30% too narrow, by our tests."], "caution": "Some of these results are doubtful; see the notes after them.", "values": {"refractive_index_at_long_wavelengths": 2.82, "electronic_permittivity": 7.98, "refractive_index_at_589_nm": 3.24, "refractive_index_at_589_nm_by_polarisation": {"nearly perpendicular to the bc plane": 3.12, "along b": 3.25, "at 8° from c": 3.35}, "birefringence_at_long_wavelengths": 0.182, "birefringence_at_589_nm": 0.231, "abbe_number": null, "onset_of_direct_absorption_at_1_per_μm_eV": 1.95, "onset_above_band_gap_eV": 0.1, "onset_of_direct_absorption_at_10_per_μm_eV": 2.72, "direct_absorption_at_589_nm_per_μm": 2.1, "efficiency_of_an_ideal_solar_cell_0.5_μm_thick_by_direct_absorption_percent": 21.6}, "structure": {"cell": {"a": 15.503, "b": 4.089, "c": 37.131, "beta": 98.78}, "sites": [["In", "8f", 0.0099, 0.1161, 0.4451], ["In", "8f", 0.1338, 0.3857, 0.6152], ["In", "8f", 0.2013, 0.2736, 0.7826], ["Se", "4e", 0, 0.2724, 0.25], ["Se", "8f", 0.0355, 0.1105, 0.1275], ["Se", "8f", 0.0514, 0.3756, 0.7999], ["Se", "8f", 0.0884, 0.3893, 0.5416], ["Se", "8f", 0.1719, 0.0258, 0.4675], ["Se", "8f", 0.1878, 0.3314, 0.9182], ["Se", "8f", 0.1898, 0.2787, 0.7083], ["Se", "8f", 0.2018, 0.025, 0.3679]], "relaxed_in": "r²SCAN+rVV10", "starting_structure": "a guess, made by putting other elements into another crystal's structure, and relaxing or resizing it with learned potentials"}, "ground_state": {"method": "r²SCAN+rVV10", "program": "dft", "energy_above_hull_meV_per_atom": 21, "magnetic_order": "none"}, "notes_on_the_results": {"notes": ["Every transition is moved up by 0.45 eV, which makes the least direct gap 1.90 eV, as in HSE06. The band gap in HSE06 is 1.84 eV, and without phonons nothing is absorbed between the two.", "The transition across r²SCAN+rVV10's least direct gap, at Γ, is allowed: its Kane energy 2|p|²/m is 1.32 eV, as a mean over polarisations.", "Some polarisation reaches 1 per μm at 1.90 eV, and at 2.31 eV all of them do, a spread of 0.40 eV. The first polarisation lies at 14° from a and the last along b, 90° apart.", "Up to 9 eV, the mean ε₂, smoothed by 0.1 eV, has a peak of 11 at 3.6 eV.", "Light of 589 nm lies above the direct gap, so the index there is the real part of a complex one, which we haven't tested and which can change fast with the wavelength. The mean index rises by 0.3446 from 656 to 486 nm, for an Abbe number of 6.5, which doesn't count, since the crystal absorbs at or near those wavelengths.", "Sunlight (AM1.5G) offers 18.4 mA/cm² above the band gap of 1.84 eV, of which a film 500 nm thick on a mirror, with no reflection at its front, absorbs 15.2 by direct transitions. With only the radiative loss of a perfect absorber with that gap, a film's efficiency would be 21.6%.", "The remaining notes are on the crystal's structure and ground state.", "The crystal's relaxation moved far from the starting structure."]}, "run_times": {"this_property": ["HSE06 single point with band energies (42 atoms, 12 k-points, bands at 1 k-point): 86 s on 32 vCPUs (Intel Xeon).", "r²SCAN+rVV10 single point with independent-particle optics (42 atoms, 27 k-points, 524 bands, k·p interpolation between the k-points): 5.6 min on 16 vCPUs (Intel Xeon).", "r²SCAN+rVV10 single point with independent-particle optics (42 atoms, 27 k-points, 1 k-point for the optics, 64 empty bands): 1.9 min on 16 vCPUs (Intel Xeon).", "Together these used 2.8 vCPU-hours."]}}